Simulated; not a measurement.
{"fragment": "AlH(CH3)2", "formula": "AlC2H7", "covered_by": "N(CH3)2*, 5 in the cell, or 3.6 a nm²", "face": "Al₃Ta(110)", "about": "Part of a network of reactions for the thermal atomic layer deposition of Al3Ta on itself. The slab was cut from the crystal at rev-vdW-DF2's lattice (a = 3.846, c = 8.550 Å), and is 8.1 Å thick, with its lowest 57% of atoms held and Al outermost. In rev-vdW-DF2 it had the lowest surface energy of 23 endings of 9 low-index faces that aren't polar, each in its smallest cell, at chemical potentials midway between those of the film's equilibria with its two neighbouring solids. In rev-vdW-DF2's tests of this slab with Cl, CO and an adatom, a finer k-mesh than the energies' moved an energy of adsorption by up to 0.01 eV (0.7%), a wider cell (where the site was the same) by 0.01 eV (0.6%), and more held layers by 0.04 eV (2.3%), where the percentages are of those energies' mean size.", "method": "Plane-wave PAW DFT in our DFT code. rev-vdW-DF2 made the structures and vibrations, from starts that learned potentials proposed, and r²SCAN+rVV10, optB88-vdW and RPBE are single points on those structures. optB88-vdW is close kin to rev-vdW-DF2, so their agreement shows little. RPBE has no dispersion, so it binds large fragments too weakly, to the slab and to each other. A star marks what is adsorbed. Energies are electronic, with no zero-point energy unless they say so. PET-MAD ran with D3 dispersion. The slab is Al66Ta18, with its lowest 48 atoms held, in a cell of 1.40 nm² by 27.5 Å, with a dipole correction. Its k-mesh is 2×2 shifted for structures and 3×3 for energies, which are extrapolated from a Gaussian smearing of 0.2 eV. Each energy had a search for lower electronic states. rev-vdW-DF2's also tested for a magnet, and the other methods have spin only where it found one. In a bond or a structure the slab's atoms are marked (s) and the layer's (l), and z is from the slab's highest atom under the layer alone. Atoms count as bonded within 1.22 times the sum of their covalent radii plus 0.1 Å, and hollows of different stacking aren't told apart. Wavenumbers are with the slab held still, so by the reduced mass the stretch of a bond to one of its atoms is too low, by up to about half where that atom is much the lighter. The layer is held still too, so the stretch of a heavy atom's bond to one of its light atoms can be several times too low. The layer's copies are spectators, and whatever the equation names is added to them. Every structure has that same count, which stay whole on the slab but are arranged anew, and its energy is taken against the layer alone, as its own search arranged it, which needn't be the lowest way. What is added can squeeze the spectators into the rest of a small cell, which can cost more than on a wide face at this coverage. Only a metal atom that is added, bare or in a complex, may bond to spectators, and not if one of its ligands is their like. Any other bond to one counts as another species, and so as another step. Whether such a layer would form, or last at a process's temperature, isn't tested here.", "the_layer_alone_in_rev-vdW-DF2": {"copies_by_their_bonds": {"N to 2 Al": 5}}, "known_errors": ["Against 9 binding energies of H, O and small molecules on Ru, Rh and Ir, derived from measurements, the mean absolute error was 0.33 eV (29% of the mean size) in rev-vdW-DF2, 0.49 (43%) in r²SCAN+rVV10, 0.33 (29%) in optB88-vdW and 0.29 (25%) in RPBE. In rev-vdW-DF2, all of them were too strong. RPBE's error is mostly that of NH₃ and two alkanes, which it binds too weakly or not at all. In rev-vdW-DF2, 7 differences between them of over 0.2 eV (0.61 on average) were 25% off, and 100% had the right sign. So rev-vdW-DF2 missed our pass mark (0.2 eV and 25%, with differences under 50% off and 85% right in sign). Trends between faces are barely tested. No measured case had a halogen, a precursor or a large ligand, or was on Mo or a compound.", "In all 26 whole reactions that were checked against tabulated enthalpies (of metal halides, carbonyls and RuO₄), all four methods put the way from the gaseous precursor to the film too far uphill, by a mean 1.6 to 1.9 eV a molecule (47% to 57% of the mean size). Their spread doesn't show this error, and how it's shared among the steps is unknown.", "That check is of clean faces. Among spectators only two values were checked, water's binding among O on Ru and CO's barrier to burning among O on Rh (with 0.44 of a layer, against the measured 0.5), and the mean absolute error was 0.18 eV (20% of the mean size) in rev-vdW-DF2, 0.33 (37%) in r²SCAN+rVV10, 0.18 (21%) in optB88-vdW and 0.27 (30%) in RPBE. These are too few for a pass.", "A lower arrangement may exist. A fragment that is no step's reactant has seldom had such a start.", "Of 161 random states and tops on covered faces, a search twice as long from another seed found one lower by over 0.1 eV for 29 (18%), by 1.12 eV at most, and only a higher one for 25. It found one for 1 of the 2 that had none.", "In 14 random cases with no spin in the narrower cells, VASP's r²SCAN+rVV10 gave the saddles' heights over their two ends within 0.008 eV of this program's on average (1.0% of their mean size), and 0.04 eV at worst."], "search": "The learned potential PET-MAD relaxed 56 starts, and then 32 changes to the lowest. The starts brought the free molecule down onto the layer or into a hole in it, or took its poses from the clean face, so a lower form may lie behind a barrier. Some were set aside, as it broke up (5 starts); one of the slab's atoms left its site (1 start). Another learned potential relaxed the lowest again. DFT relaxed 4 of the proposed structures.", "reaction": "AlH(CH3)2(g) → AlH(CH3)2*", "its_energy_eV": {"covered": {"rev-vdW-DF2": -1.03, "r²SCAN+rVV10": -1.34, "optB88-vdW": -1.02, "RPBE": 0.31, "range": "1.65 eV, 178% of their mean size (0.32 eV without RPBE)", "signs": "differ, but only by RPBE's"}, "clean": {"rev-vdW-DF2": -1.7, "r²SCAN+rVV10": -1.96, "optB88-vdW": -1.65, "RPBE": -1.01}}, "rise_from_the_clean_face_eV": {"rev-vdW-DF2": 0.67, "r²SCAN+rVV10": 0.62, "optB88-vdW": 0.63, "RPBE": 1.32, "range": "0.70 eV, 86% of their mean size (0.05 eV without RPBE)", "signs": "agree"}, "entrance": "PET-MAD pressed the molecule through the layer onto the slab and lifted it off in several ways, and DFT relaxed only the highest point of the lowest one or two, with the height of its centre held and springs that keep its bonds from stretching far, which can raise it. A point whose layer then moved by over 0.8 Å is passed over, so the easiest way in may be lower. It lay 3.6 Å from the slab, and at -0.34 eV against the free molecule in rev-vdW-DF2. So no clear barrier over the gas was seen, but the potential may hide one further in.", "in_rev-vdW-DF2": {"bonded": "Al to 2 Al and 1 Ta; C to 1 Al; H to 1 Al", "bonded_on_the_clean_face": "Al to 2 Al and 1 Ta; C to 1 Al; H to 1 Al", "bonds_to_the_slab_Å": {"Al1–Al(s)": [2.63, 2.65], "Al1–Ta(s)": [2.83], "C2–Al(s)": [2.21], "H10–Al(s)": [1.74]}, "own_bonds_Å": {"Al1–C2": 2.23, "Al1–C6": 2.0, "Al1–H10": 1.81}, "bader_charge_e": -0.96, "bader_charges_e": {"Al1": 1.43, "C2": -0.84, "C6": -0.65}, "work_function_eV": {"the_layer_alone": 3.1, "with_it": 3.19}, "wavenumbers_cm-1": "115 145 160 172 179 220 227 325 362 393 551 589 612 646 676 685 1099 1161 1192 1325 1380 1402 1412 1430 2923 2928 2982 3000 3014 3021", "to_the_nearest_spectators_Å": ["H8–H(l) 1.82", "H9–H(l) 1.92", "H4–H(l) 2.00"], "structure_Å": "Al1 0.00 0.00 1.45; C2 -1.24 1.71 2.17; H3 -0.52 1.58 2.99; H4 -1.17 2.79 1.97; H5 -2.24 1.50 2.57; C6 0.09 -0.85 3.27; H7 0.24 -1.94 3.27; H8 -0.83 -0.64 3.83; H9 0.91 -0.39 3.84; H10 1.34 1.21 1.59; Ta(s) -0.04 -0.59 -1.31; Al(s) -1.43 1.63 -0.03; Al(s) 1.42 1.61 -0.10; H(l) -2.34 -1.36 3.11; H(l) 2.42 -1.35 3.16; H(l) -2.81 3.93 1.78"}, "run_times": ["a search for a fragment's layers with the learned potential PET-MAD (174 atoms): 5,022 s on 16 vCPUs (AMD EPYC).", "anneals by molecular dynamics, and relaxations with a learned potential, and not DFT (129 atoms): 74 s on one shared H100.", "relaxations with a learned potential, and not DFT, 2 runs (129 to 139 atoms): 1 s each on one shared H100.", "rev-vdW-DF2 relaxation of a slab in our DFT code, 8 runs (129 to 139 atoms): 98 to 189 s each on 16 vCPUs (AMD EPYC, Intel Xeon).", "rev-vdW-DF2 single point on a slab in our DFT code, with a search for lower electronic states, 7 runs (129 to 139 atoms): 41 to 486 s each on 16 vCPUs (AMD EPYC).", "a search for a fragment's poses with the learned potential PET-MAD (94 atoms): 1,021 s on 16 vCPUs (Intel Xeon).", "a search for a fragment's poses among spectators with the learned potential PET-MAD (139 atoms): 1,144 s on 16 vCPUs (AMD EPYC).", "r²SCAN+rVV10 single point on a slab in our DFT code, with a search for lower electronic states, 4 runs (129 to 139 atoms): 185 to 538 s each on 16 vCPUs (AMD EPYC, Intel Xeon).", "optB88-vdW single point on a slab in our DFT code, with a search for lower electronic states, 4 runs (129 to 139 atoms): 82 to 97 s each on 16 vCPUs (AMD EPYC, Intel Xeon).", "RPBE single point on a slab in our DFT code, with a search for lower electronic states, 4 runs (129 to 139 atoms): 44 to 73 s each on 16 vCPUs (AMD EPYC, Intel Xeon).", "rev-vdW-DF2 force constants of an adsorbate by finite differences in our DFT code, 2 runs (139 atoms): 496 to 1,531 s each on 16 vCPUs (AMD EPYC, Intel Xeon).", "rev-vdW-DF2 relaxation with a molecule's height held in our DFT code, with the learned potential PET-MAD choosing the steps, 2 runs (139 atoms): 98 to 204 s each on 16 vCPUs (AMD EPYC)."]}